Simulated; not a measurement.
{"formula": "SrZnIn3", "space_group": "I4mm", "property": "plasma frequency and Fermi velocity", "method": {"name": "r²SCAN", "program": "The DFT code and BoltzTraP2 26.3.1", "known_error": "In our tests on 28 metals, its plasma frequencies missed the measured ones by 13% in the median and were mostly too high, most of all in the magnets Fe and FeSn, at 1.7 and 2.6 times the measured."}, "notes": ["BoltzTraP2 interpolated the bands from 957 irreducible k-points. The sums over the Fermi surface are at 300 K, without spin–orbit coupling. The plasma frequency is Drude's, unscreened. All electrons are taken to have one mean free path λ, which isn't calculated. Correlations that make electrons heavier are left out."], "caution": "The crystal's structure or ground state is in some doubt; see the notes after the results.", "values": {"plasma_frequency_eV": 4.76, "rms_fermi_velocity_1e5_m_per_s": 9.71, "resistivity_times_mean_free_path_1e-16_ohm_m2": 22.5, "lowest_plasma_frequency_eV": 2.8, "highest_plasma_frequency_eV": 5.48, "resistivity_times_mean_free_path_along_best_axis_1e-16_ohm_m2": 17.6, "resistivity_times_mean_free_path_along_worst_axis_1e-16_ohm_m2": 50.3}, "structure": {"cell": {"a": 4.626, "c": 12.11}, "sites": [["Sr", "2a", 0, 0, 0], ["Zn", "2a", 0, 0, 0.3922], ["In", "2a", 0, 0, 0.6086], ["In", "4b", 0, 0.5, 0.2638]], "relaxed_in": "r²SCAN", "starting_structure": "a calculated one from the Materials Project"}, "ground_state": {"method": "r²SCAN", "program": "dft", "energy_above_hull_meV_per_atom": 0, "magnetic_order": "none"}, "notes_on_the_results": {"notes": ["The plasma frequency is 5.48 eV in the ab plane and 2.80 along c, with a root mean square of 4.76. On their own k-mesh, these sums have 0.24 states per eV and atom at the Fermi level.", "The resistivity times λ is 17.6 × 10⁻¹⁶ Ω m² in the ab plane and 50.3 along c, with a harmonic mean of 22.5.", "The remaining notes are on the crystal's structure and ground state.", "Learned potentials relaxed some other structures of this formula and put them higher, and DFT didn't calculate them, so one may still be lower."]}, "run_times": {"this_property": ["r²SCAN single point with band energies, 5 runs (5 atoms, 400 k-points): from 17 s (bands at 65 k-points) to 44 s (bands at 320 k-points) on 4 vCPUs (AMD EPYC), summing to 2.7 min.", "r²SCAN single point with band energies, 2 runs (5 atoms, 400 k-points): 11 s (bands at 387 k-points) and 18 s (bands at 957 k-points) on 16 vCPUs (AMD EPYC).", "BoltzTraP2, band interpolation and Boltzmann transport, 4 runs (5 atoms): from 9 s (3 bands, 65 irreducible k-points) to 13 s (4 bands, 957 irreducible k-points) on 4 vCPUs (AMD EPYC), summing to 44 s.", "Together these used 21 vCPU-minutes."]}}